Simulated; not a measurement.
{"fragment": "CpH", "formula": "C5H6", "abbreviations": {"CpH": "cyclopentadiene, C5H6"}, "face": "CoSi(100)", "about": "Part of a network of reactions for the thermal atomic layer deposition of CoSi on itself. The slab was cut from the crystal at rev-vdW-DF2's lattice (a = 4.419 Å), and is 7.5 Å thick, with its lowest 50% of atoms held and Co and Si outermost. In rev-vdW-DF2 it had the lowest surface energy, by only 1 to 3%, of 29 endings of 6 low-index faces that aren't polar, each in its smallest cell, at chemical potentials midway between those of the film's equilibria with its two neighbouring solids. In rev-vdW-DF2's tests of this slab with Cl, CO and an adatom, a finer k-mesh than the energies' moved an energy of adsorption by up to 0.008 eV (0.5%), a wider cell (where the site was the same) by 0.005 eV (0.3%), and more held layers by 0.01 eV (0.7%), where the percentages are of those energies' mean size. The clean slab has no moment in rev-vdW-DF2, but r²SCAN+rVV10 has a magnetic state that is 20 meV an atom lower, which isn't used.", "method": "Plane-wave PAW DFT. rev-vdW-DF2 made the structures and vibrations, from starts that learned potentials proposed, and r²SCAN+rVV10, optB88-vdW and RPBE are single points on those structures. optB88-vdW is close kin to rev-vdW-DF2, so their agreement shows little, and RPBE has no dispersion, so it binds large fragments too weakly. A star marks what is adsorbed. Each fragment is alone in its cell on a clean face, where a film that grows is crowded and rough. Energies are electronic, with no zero-point energy unless they say so. The slab is Co48Si48, with its lowest 48 atoms held, in a cell of 1.17 nm² by 25 Å, with a dipole correction. Its k-mesh is 2×2 shifted for structures and 3×3 for energies, which are extrapolated from a Gaussian smearing of 0.2 eV. Each energy had a search for lower electronic states. rev-vdW-DF2's also tested for a magnet, and the other methods have spin only where it found one. Free molecules and solids were relaxed in rev-vdW-DF2 too, in cells and meshes of their own, and each method has one cutoff for them and the slab. Atoms count as bonded within 1.22 times the sum of their covalent radii plus 0.1 Å, and hollows of different stacking aren't told apart. Wavenumbers are with the slab held still, so by the reduced mass the stretch of a bond to one of its atoms is too low, by up to about half where that atom is much the lighter.", "search": "The learned potential PET-MAD relaxed 112 starts, which were made by docking it at random sites. It then tried 96 changes to the lowest. Another learned potential relaxed 144 more starts. DFT relaxed 5 of the proposed structures.", "known_errors": ["Against 9 binding energies of H, O and small molecules on Ru, Rh and Ir, derived from measurements, the mean absolute error was 0.33 eV (29% of the mean size) in rev-vdW-DF2, 0.49 (43%) in r²SCAN+rVV10, 0.33 (29%) in optB88-vdW and 0.29 (25%) in RPBE. In rev-vdW-DF2, all of them were too strong. RPBE's error is mostly that of NH₃ and two alkanes, which it binds too weakly or not at all. In rev-vdW-DF2, 7 differences between them of over 0.2 eV (0.61 on average) were 25% off, and 100% had the right sign. So rev-vdW-DF2 missed our pass mark (0.2 eV and 25%, with differences under 50% off and 85% right in sign). Trends between faces are barely tested. No measured case had a halogen, a precursor or a large ligand, or was on Mo or a compound.", "A random 75 early fragments were searched again, about three times as hard and from another seed. In rev-vdW-DF2 that found a state over 0.1 eV lower (3% of a mean formation energy) in 6 of them, by at most 0.8 eV. The larger ones among them had had about 50 to 65 starts on PET-MAD, where later ones have 112."], "first_starts_that_became_something_else_on_PET-MAD": {"cyclo[CCH2CH2CHCH]*": 2, "cyclo[CCH2CHCHCH]* + H*": 1, "cyclo[CCHCH2CHCH]* + H*": 1}, "adsorption_energy_eV": {"reaction": "CpH(g) → CpH*", "rev-vdW-DF2": -1.57, "r²SCAN+rVV10": -1.76, "optB88-vdW": -1.49, "RPBE": -0.34, "range": "1.42 eV, 110% of their mean size (0.27 eV without RPBE)", "signs": "agree"}, "formation_energy_eV": {"reaction": "5 CH4(g) → CpH* + 7 H2(g)", "rev-vdW-DF2": 4.43, "r²SCAN+rVV10": 5.0, "optB88-vdW": 4.49, "RPBE": 6.16, "range": "1.73 eV, 34% of their mean size (0.57 eV without RPBE)", "signs": "agree"}, "desorption": {"about": "Whole, by detailed balance with an ideal gas, assuming that every collision sticks with no barrier, on 15 sites a nm². It may react sooner. The adsorbate's atoms vibrate harmonically on a rigid slab, with imaginary modes and those under 50 cm⁻¹ raised to that, which understates the entropy of what is loosely bound.", "°C": [200, 300, 400], "rev-vdW-DF2_zero_point_change_on_adsorbing_eV": 0.06, "free_energy_of_adsorption_at_10_Pa_eV": {"rev-vdW-DF2": [-0.14, 0.15, 0.43], "r²SCAN+rVV10": [-0.33, -0.04, 0.24], "optB88-vdW": [-0.05, 0.23, 0.52]}, "log10_rate_constant_per_s": {"rev-vdW-DF2": [2.5, 5.3, 7.2], "r²SCAN+rVV10": [0.5, 3.6, 5.7], "optB88-vdW": [3.4, 6.0, 7.8], "range": [2.9, 2.4, 2.1]}, "unbound_at_this_structure_or_too_weakly_bound_for_a_rate_in": ["RPBE"]}, "in_rev-vdW-DF2": {"bonded": "C to 1 Co (×3); C to 1 Si", "bonds_to_the_slab_Å": {"C1–Co(s)": [2.18], "C3–Co(s)": [2.01], "C5–Co(s)": [2.15], "C10–Si(s)": [1.96]}, "own_bonds_Å": {"C1–C3": 1.43, "C3–C5": 1.42, "C5–C7": 1.52, "C1–C10": 1.51, "C7–C10": 1.55}, "bader_charge_e": -0.66, "bader_charges_e": {"C1": -0.13, "C3": -0.11, "C5": -0.12, "C7": 0.04, "C10": -0.54}, "work_function_eV": {"clean": 4.79, "with_it": 4.23}, "d_band_centre_of_the_bonded_atoms_when_clean_eV": -1.05, "largest_move_of_a_slab_atom_Å": 0.32, "wavenumbers_cm-1": "113 130 167 264 304 335 517 594 710 736 835 867 868 883 919 932 982 1013 1029 1058 1129 1175 1234 1260 1354 1367 1415 2887 2970 2971 3066 3070 3092", "poses_and_their_eV_above_it_on_the_structures_mesh": [["C to 1 Co (×3); C to 1 Si", 0.0], ["C to 1 Co (×2)", 0.16], ["C to 1 Co; C to 1 Co and 1 Si", 0.2], ["C to 1 Co (×3); C to 1 Si", 0.23]], "structure_Å": "C1 0.00 0.00 1.93; H2 -0.52 -0.95 2.00; C3 1.39 0.15 2.19; H4 2.09 -0.63 2.51; C5 1.66 1.54 2.06; H6 2.65 1.97 2.22; C7 0.40 2.29 2.45; H8 0.39 2.42 3.55; H9 0.33 3.30 2.00; C10 -0.72 1.32 2.02; H11 -1.61 1.32 2.66; Co(s) 1.24 0.52 0.21; Si(s) -1.11 1.69 0.14"}, "run_times": ["a search for a fragment's poses with the learned potential PET-MAD (107 atoms): 924 s on 16 vCPUs (AMD EPYC).", "relaxations with a learned potential, and not DFT (107 atoms): 21 s on one shared H100.", "rev-vdW-DF2 relaxation of a slab, 6 runs (96 to 107 atoms): 26 to 337 s each on 16 vCPUs (AMD EPYC).", "rev-vdW-DF2 single point on a slab, with a search for lower electronic states, 3 runs (96 to 107 atoms): 18 to 692 s each on 16 vCPUs (AMD EPYC).", "r²SCAN+rVV10 single point on a slab, with a search for lower electronic states, 2 runs (96 to 107 atoms): 173 to 189 s each on 16 vCPUs (AMD EPYC).", "optB88-vdW single point on a slab, with a search for lower electronic states, 2 runs (96 to 107 atoms): 42 to 84 s each on 16 vCPUs (AMD EPYC).", "RPBE single point on a slab, with a search for lower electronic states, 2 runs (96 to 107 atoms): 36 to 63 s each on 16 vCPUs (AMD EPYC).", "rev-vdW-DF2 force constants of an adsorbate by finite differences in the DFT code, 2 runs (107 atoms): 755 to 798 s each on 16 vCPUs (AMD EPYC)."]}